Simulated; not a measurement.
{"guest": "Mo", "face": "CoSi₂(110)", "about": "Mo in place of Co, from the face inwards. That bears on whether it gathers at the face of a growing film of CoSi2, or is buried in it. The face was cut from the crystal with a = 5.35 Å, with Co and Si outermost.", "method": "Plane-wave PAW DFT in VASP 6.6.1, with its usual datasets at 450 eV. rev-vdW-DF2 made the structures, from the proposals of the learned potential PET-MAD. RPBE, BEEF-vdW and r²SCAN+rVV10 are single points on those, with all lengths scaled to each one's own lattice. The face is an ideal one, in a small cell with no other defect, and energies are electronic unless they say otherwise. The slab is Co24Si48, 9.5 Å thick with its lowest 24 atoms held, in a cell of 0.81 nm² by 23 Å. Its k-mesh is 2×2 shifted for structures and 4×4 shifted for energies, which are extrapolated from a Gaussian smearing of 0.2 eV, and have a dipole correction. The slab's runs have no spin, and each state was tested for a magnet from one start in rev-vdW-DF2. Against rev-vdW-DF2's, lengths are +0.7% in RPBE, +0.2% in BEEF-vdW, -0.7% in r²SCAN+rVV10. The guest is counted from solid Mo, and the atom that it replaces from ferromagnetic solid Co, which needn't be in equilibrium with this compound.", "search": "One Co atom was replaced in each of 3 of its planes. At each site, PET-MAD relaxed 32 starts up to 1.5 Å off the site, and DFT the lowest one or two that stayed within 2.4 Å of it and left the other atoms on theirs. Any structure in which whole planes of the film had slid was set aside, even if lower, since these values are for the unfaulted film. The guest may be lower between the atoms, on top of the face, or where a neighbour has filled the site, none of which is sought here, and nor is any barrier.", "known_errors": ["Our check against measurements, mostly quoted ones, had only lone atoms in pure metals, with no halogen and only two on a lattice site. It added the interstitials' zero-point energies. For the deepest H's energy against the enthalpy of solution in the bulk, in 14 cases (H), rev-vdW-DF2 was off by a mean 0.11 eV (24% of their mean size), and by 21% in the changes between them, which met our mark. The first figure is 42% in RPBE, 52% in BEEF-vdW and 23% in r²SCAN+rVV10. For the face's state against the deepest, beside the enthalpy of segregation, in 15 cases (C, S, Si and H), rev-vdW-DF2 was off by a mean 0.29 eV (23% of their mean size), and by 56% in the changes between them, which missed our mark. The first figure is 25% in RPBE, 25% in BEEF-vdW and 30% in r²SCAN+rVV10. Those on a lattice site were off by 0.70 eV (50%) and 0.75 eV (79%), against measurements that we had marked beforehand as weak.", "In random samples, the differences between a case's states and tops moved by a mean 0.01 eV (1% of their mean size) and at most 0.10 eV, in 174 cases, with two more k-points each way in rev-vdW-DF2. Lone atoms' formation energies then moved by a mean 0.01 eV (1% of their mean size) and at most 0.14 eV, in 171 cases. The Bader charges' grid wasn't tested.", "Our DFT code, a second code with its own datasets, differed on the energies between states and tops by a mean 0.02 eV (1% of their mean size) and at most 0.14 eV, in 122 cases, and in r²SCAN+rVV10 by a mean 0.02 eV (1% of their mean size) and at most 0.15 eV, in 122 cases. It didn't repeat the formation energies.", "On lattice sites, a larger slab moved those differences in rev-vdW-DF2 by a mean 0.11 eV (13% of their mean size) and at most 0.53 eV, in 18 cases, and the formation energies by a mean 0.09 eV (5% of their mean size) and at most 0.59 eV, in 20 cases.", "Between the atoms, a larger slab moved those differences in rev-vdW-DF2 by a mean 0.08 eV (4% of their mean size) and at most 0.37 eV, in 9 cases, and the formation energies by a mean 0.05 eV (4% of their mean size) and at most 0.20 eV, in 9 cases.", "With three times the starts, on the same potential, 1 of 119 states and 1 of 15 tops were new or over 0.05 eV lower."], "sites": [{"site_under_the_outermost_atoms_Å": 0.0, "the_guest_lies": "in the site", "formation_energy_eV": {"rev-vdW-DF2": 1.36, "RPBE": 1.22, "BEEF-vdW": 1.21, "r²SCAN+rVV10": 1.18, "range": "0.18 eV, 14% of their mean size", "signs": "agree"}, "energy_over_that_at_3.8_Å_eV": {"rev-vdW-DF2": -0.85, "RPBE": -0.77, "BEEF-vdW": -0.72, "r²SCAN+rVV10": -1.0, "range": "0.28 eV, 34% of their mean size", "signs": "agree"}, "in_rev-vdW-DF2": {"move_off_the_site_Å": 0.47, "height_over_the_clean_face's_outermost_atoms_Å": 0.44, "nearest_neighbours_Å": {"Si": [2.45, 2.45, 2.52, 2.52, 2.57, 2.57]}, "bader_charge_e": 0.03, "largest_move_of_a_film_atom_Å": 0.34, "it_and_its_neighbours_Å": "Mo 0.00 0.00 0.44; Si 2.40 0.30 0.06; Si 0.52 -2.37 0.05; Si -0.92 2.30 -0.03; Si -2.47 0.10 -0.03; Si 0.64 1.15 -1.77; Si -0.87 -0.99 -1.77"}}, {"site_under_the_outermost_atoms_Å": 1.9, "the_guest_lies": "beside or over the vacancy, rather than in it", "formation_energy_eV": {"rev-vdW-DF2": 1.82, "RPBE": 1.71, "BEEF-vdW": 1.65, "r²SCAN+rVV10": 1.68, "range": "0.17 eV, 10% of their mean size", "signs": "agree"}, "energy_over_that_at_3.8_Å_eV": {"rev-vdW-DF2": -0.39, "RPBE": -0.29, "BEEF-vdW": -0.28, "r²SCAN+rVV10": -0.5, "range": "0.22 eV, 60% of their mean size", "signs": "agree"}, "in_rev-vdW-DF2": {"move_off_the_site_Å": 0.87, "height_over_the_clean_face's_outermost_atoms_Å": -1.09, "nearest_neighbours_Å": {"Si": [2.43, 2.48, 2.49, 2.53, 2.58, 2.66, 2.78, 2.92]}, "bader_charge_e": 0.06, "largest_move_of_a_film_atom_Å": 1.02, "it_and_its_neighbours_Å": "Mo 0.00 0.00 -1.09; Si -1.51 -1.30 0.31; Si 2.31 -0.25 -1.94; Si -1.07 2.09 -1.93; Si 0.97 1.34 0.82; Si 0.66 -2.34 -1.94; Si -2.57 -0.07 -1.76; Si 0.57 0.94 -3.65; Si -0.93 -1.13 -3.62"}}, {"site_under_the_outermost_atoms_Å": 3.8, "the_guest_lies": "in the site", "formation_energy_eV": {"rev-vdW-DF2": 2.21, "RPBE": 2.0, "BEEF-vdW": 1.93, "r²SCAN+rVV10": 2.18, "range": "0.28 eV, 13% of their mean size", "signs": "agree"}, "in_rev-vdW-DF2": {"move_off_the_site_Å": 0.54, "height_over_the_clean_face's_outermost_atoms_Å": -3.25, "nearest_neighbours_Å": {"Si": [2.48, 2.48, 2.51, 2.51, 2.51, 2.51, 2.71, 2.71]}, "bader_charge_e": 0.0, "largest_move_of_a_film_atom_Å": 0.75, "it_and_its_neighbours_Å": "Mo 0.00 0.00 -3.25; Si 0.73 1.04 -1.12; Si -0.73 -1.04 -1.12; Si 2.43 -0.09 -3.87; Si -0.89 2.26 -3.87; Si 0.89 -2.26 -3.87; Si -2.43 0.09 -3.87; Si 0.76 1.07 -5.62; Si -0.76 -1.07 -5.62"}}], "doubts": ["Some of these results are doubtful; see the notes after them."], "notes_on_the_results": {"doubts": ["The state at 1.9 Å isn't the lowest that was found. A structure with the guest over 2.4 Å from the site lies 0.58 eV lower, in rev-vdW-DF2 on the structures' mesh, and such structures weren't sought for themselves.", "The state at 3.8 Å isn't the lowest that was found. A structure with the guest over 2.4 Å from the site lies 0.13 eV lower, in rev-vdW-DF2 on the structures' mesh, and such structures weren't sought for themselves."]}, "run_times": ["rev-vdW-DF2 single points on a crystal at several volumes in VASP, 3 runs (1 to 3 atoms): 353 to 432 s each on 16 vCPUs (AMD EPYC).", "RPBE single points on a crystal at several volumes in VASP, 3 runs (1 to 3 atoms): 25 to 76 s each on 16 vCPUs (AMD EPYC).", "BEEF-vdW single points on a crystal at several volumes in VASP, 3 runs (1 to 3 atoms): 399 to 445 s each on 16 vCPUs (AMD EPYC).", "r²SCAN+rVV10 single points on a crystal at several volumes in VASP, 3 runs (1 to 3 atoms): 94 to 214 s each on 16 vCPUs (AMD EPYC).", "a search with the learned potential PET-MAD, 4 runs (72 atoms): 59 to 109 s each on 16 vCPUs (AMD EPYC, Intel Xeon).", "rev-vdW-DF2 relaxation of a slab in VASP, with the learned potential PET-MAD choosing the steps, 10 runs (72 atoms): 246 to 866 s each on 16 vCPUs (AMD EPYC, Intel Xeon).", "rev-vdW-DF2 single point on a slab in VASP, with Bader's charges by critic2, 5 runs (72 atoms): 454 to 645 s each on 16 vCPUs (AMD EPYC, Intel Xeon).", "RPBE, BEEF-vdW and r²SCAN+rVV10 single points on a slab in VASP, 4 runs (72 atoms): 2,186 to 4,209 s each on 16 vCPUs (AMD EPYC, Intel Xeon).", "rev-vdW-DF2 test for spin in VASP, 4 runs (72 atoms): 678 to 1,066 s each on 16 vCPUs (AMD EPYC, Intel Xeon)."]}